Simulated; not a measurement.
{"formula": "Rb3Np2HfS6", "space_group": "C2/m", "property": "relaxed structure and formation energy", "method": {"name": "r²SCAN+rVV10", "program": "dft", "known_error": "On compounds of Pa to Cm in our tests, with or without rVV10, it missed over 50 measured formation enthalpies by 0.07 to 0.08 eV per atom and 147 volumes by 2.2% on average."}, "notes": ["A learned potential took the relaxation's first steps, and DFT finished it. No distortion of lower symmetry was looked for, except any that an order of spins or orbitals brings, so the crystal may be unstable against one.", "The values with spin–orbit coupling rest on a further run, with no atom moved and the spins started along c. All the others leave it out. With Pa to Cm we haven't tested the coupling's effect on the formation energy against measurement, and it can differ much between functionals and between programs.", "The hull is built from a list of measured and predicted phases of these elements, in the same method. Most of those were relaxed by a learned potential and then loosely by DFT, which in a few left the potential's cell as it was.", "In our tests the cohesive energies of 22 transition metals missed by 0.4 eV per atom on average, and a compound carries its elements' errors in proportion.", "In our tests the cohesive energies of Th to Cm missed by up to 1 eV per atom.", "The states at the Fermi level are averaged over about 0.1 eV.", "A label such as Rb1 counts that element's sites, in the structure's order.", "The formation energy is relative to bcc Rb, α-Np, hcp Hf and orthorhombic S₈.", "Our list of phases has no other structure of this formula, so none was compared.", "A partly filled 5f shell has several states in r²SCAN, and a calculation can end in one that is up to 0.1 eV per atom above the lowest, with another gap and another ranking of the magnetic orders. In our tests, r²SCAN's volumes for metals with moments on uranium, plutonium or americium ran from 6% too small to 15% too large.", "The moments on neptunium are the spins alone, without the orbital moment, which opposes the spin and is usually as large or larger. The real moments on neptunium, and their order, may be quite different, and in many such metals they vanish.", "Neptunium has no stable isotope, so this crystal is radioactive.", "r²SCAN+rVV10 can give a metal moments that are too large, or that the real one lacks, and can choose the wrong order."], "values": {"formation_energy_eV_per_atom": -1.823, "energy_above_hull_meV_per_atom": 38, "cohesive_energy_eV_per_atom": 4.94, "band_gap_eV": 0.0, "states_at_fermi_level_per_eV_per_atom": 0.34, "unenhanced_sommerfeld_coefficient_mJ_per_K2_per_mol_of_atoms": 0.81, "density_g_per_cm3": 5.77, "volume_Å3_per_atom": 26.39, "magnetic_order": "antiferromagnetic", "kind_of_order_is_decided_in_this_method": true, "net_moment_μB_per_formula_unit": 0.0, "formation_energy_with_spin_orbit_eV_per_atom": -1.763, "band_gap_with_spin_orbit_eV": 0.0, "states_at_fermi_level_with_spin_orbit_per_eV_per_atom": 0.41, "dimensions_of_bonding": 3, "is_polar": false, "nearest_neighbours_Å": {"Hf–S": 2.61, "Np–S": 2.81, "Rb–S": 3.23}, "neighbours": {"Rb1": "6 S (4 at 3.23 and 2 at 3.39 Å)", "Rb2": "6 S (2 at 3.23, 2 at 3.26 and 2 at 3.36 Å)", "Np": "6 S (4 at 2.81 and 2 at 2.82 Å) [NpS₆ octahedron, angles 81 to 95°]", "Hf": "6 S at 2.61 Å [HfS₆ octahedron]", "S1": "1 Hf at 2.61 Å, 2 Np at 2.82 Å and 3 Rb (2 at 3.26 and 1 at 3.39 Å)", "S2": "1 Hf at 2.61 Å, 2 Np at 2.81 Å and 3 Rb (2 at 3.23 and 1 at 3.36 Å)"}, "shortest_distances_of_other_pairs_Å": {"Rb–Rb": 3.94, "Np–Hf": 4.0}, "lowest_mixture_of_other_formulas": [{"formula": "RbNpS2", "space_group": "R-3m", "share_of_atoms": 0.667, "formation_energy_eV_per_atom": -1.922, "structure_is_from": "Alexandria"}, {"formula": "Rb2HfS3", "space_group": "Pnma", "share_of_atoms": 0.25, "formation_energy_eV_per_atom": -1.735, "structure_is_from": "Alexandria"}, {"formula": "HfS", "space_group": "P-6m2", "share_of_atoms": 0.083, "formation_energy_eV_per_atom": -1.741, "structure_is_from": "the Materials Project"}], "energy_above_that_mixture_meV_per_atom": 38}, "structure": {"cell": {"a": 6.923, "b": 12.02, "c": 7.959, "beta": 106.99}, "sites": [["Rb", "2a", 0, 0, 0], ["Rb", "4g", 0, 0.3286, 0], ["Np", "4h", 0, 0.1664, 0.5], ["Hf", "2d", 0, 0.5, 0.5], ["S", "4i", 0.2551, 0, 0.6952], ["S", "8j", 0.2196, 0.3449, 0.6937]], "relaxed_in": "r²SCAN+rVV10", "before_relaxation": {"source": "a calculated one from the Alexandria database", "space_group": "C2/m", "cell": {"a": 6.927, "b": 11.996, "c": 8.038, "beta": 106.72}, "sites": [["Rb", "2a", 0, 0, 0], ["Rb", "4g", 0, 0.3311, 0], ["Np", "4h", 0, 0.1665, 0.5], ["Hf", "2d", 0, 0.5, 0.5], ["S", "4i", 0.2491, 0, 0.6905], ["S", "8j", 0.2206, 0.3426, 0.6897]]}}, "notes_on_the_results": {"notes": ["Through its 6 S, Np shares edges with 3 Np and 3 Hf. Through its 6 S, Hf shares edges with 6 Np. That count leaves out Rb.", "Its Fermi level lies about 0.4 eV above a gap of about 0.7 eV, with 2 electrons between them for every 24 atoms. DFT can miss strong correlation in the 5f bands of neptunium, so the real states at the Fermi level may be quite different."]}, "run_times": {"relaxation_and_ground_state": ["The learned potential PET-OMat, first guess at the structure, which DFT may not use (12 atoms): 11 s on 4 vCPUs (AMD EPYC).", "r²SCAN+rVV10 single point (12 atoms, 30 k-points, spin-polarised): 4.7 min on 4 vCPUs (Intel Xeon).", "r²SCAN+rVV10 single point, 18 runs (spin-polarised): from 17 s (12 atoms, 100 k-points, light settings) to 29 min (24 atoms, 144 k-points) on 16 vCPUs, summing to 56 min.", "r²SCAN+rVV10 relaxation (12 atoms, 160 k-points, spin-polarised, 6 steps): 2.3 min on 16 vCPUs (AMD EPYC).", "r²SCAN+rVV10 relaxation (24 atoms, 90 k-points, spin-polarised, 6 steps): 19 min on 32 vCPUs (Intel Xeon).", "r²SCAN+rVV10 single point, with its SCF unconverged (24 atoms, 60 k-points, spin-polarised, light settings): 8.0 min on 16 vCPUs (Intel Xeon).", "r²SCAN+rVV10 relaxation, with its SCF unconverged (24 atoms, 90 k-points, spin-polarised): 2.3 min on 16 vCPUs (AMD EPYC).", "r²SCAN+rVV10 single point with band energies (24 atoms, 144 k-points, bands at 146 k-points, spin-polarised): 40 min on 16 vCPUs (Intel Xeon).", "r²SCAN+rVV10 single point with density of states (24 atoms, 40 k-points, 320-point k-mesh for the density of states, spin-polarised): 12 min on 16 vCPUs (Intel Xeon).", "r²SCAN+rVV10+SOC single point with density of states (24 atoms, 40 k-points, 320-point k-mesh for the density of states): 40 min on 16 vCPUs (AMD EPYC).", "Together these used 53 vCPU-hours."]}}